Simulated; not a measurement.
{"formula": "MnO2", "space_group": "Fd-3m", "property": "magnetocrystalline anisotropy and orbital moments", "method": {"name": "r²SCAN with spin–orbit coupling, by second variation with a local stand-in for r²SCAN's exchange–correlation kernel in the spins' response", "program": "dft", "known_error": "We haven't tested its orbital moments against measurements."}, "notes": ["The crystal and its order are cubic, so to second order in the coupling no direction is favoured. The fourth-order constant that is left isn't calculated.", "Orbital moments are means over a site's atoms, within atomic spheres, in second variation, and positive where parallel to the atom's spin.", "The finest k-mesh has 64 points, with 82 empty bands and a smearing of 0.05 eV.", "The remaining notes are on the crystal's structure and ground state.", "In our tests on oxides, the gap in r²SCAN with a U missed measured ones by 0.5 eV on average, and was about as often too wide as too narrow.", "r²SCAN+U can choose the wrong magnetic order, or give one to a crystal that really has none."], "caution": "The crystal's structure or ground state is in some doubt; see the notes after the results.", "structure": {"origin_choice": 2, "cell": {"a": 8.07}, "sites": [["Mn", "16c", 0, 0, 0], ["O", "32e", 0.2356, 0.2356, 0.2356]], "relaxed_in": "r²SCAN+U (U = 1.7 eV on Mn)", "starting_structure": "a calculated one from the Materials Project"}, "values": {"anisotropy_constant_MJ_per_m3": null, "spin_magnetisation_T": 1.06, "orbital_moments_μB": {"spins along a": {"Mn": -0.014, "O": 0.002}}}, "ground_state": {"method": "r²SCAN+U", "program": "dft", "energy_above_hull_meV_per_atom": 67, "magnetic_order": "ferromagnetic"}, "notes_on_the_results": {"notes": ["Spin–orbit coupling is added to the collinear state by second variation. In r²SCAN the spin moments within atomic spheres are Mn 2.59 μB. This calculation leaves out the U, so its moments and gap differ from the ground state's. Without spin–orbit coupling, and on a rough k-mesh, the gap is about 1.5 eV.", "The remaining notes are on the crystal's structure and ground state.", "The crystal lies 67 meV per atom above another structure of this formula, a measured one (COD 1514234) in space group P4_2/mnm.", "The gap depends on the magnetic order: on the k-points of the final runs in r²SCAN+U, an order with opposed spins at +4.6 meV per Mn has a gap about 0.4 eV wider than the given order's."]}, "run_times": {"this_property": ["r²SCAN single point with force-theorem magnetic anisotropy (12 atoms, 4×4×4 k-mesh, spin-polarised): 17 s on 4 vCPUs (AMD EPYC)."]}}